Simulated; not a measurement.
{"material": "amorphous Hf₀.₇Sn₀.₃O₂ on Si", "family": "amorphous insulators on silicon, germanium and other cubic channels", "design": {"channel": "Si", "host": "Hf", "guest": "Sn", "share": 0.3, "nitrogen": 0}, "what": "one cell of amorphous Hf₀.₇Sn₀.₃O₂", "formula": "Hf24Sn10O68", "method": "Quenched from the melt with the learned potential PET-MAD, which also gave the vibrations, and relaxed with its cell in r²SCAN (our DFT code). The gap with vibrations is from one snapshot, so its difference from the gap at rest is noisy. A gap is at Γ. It passes over one filled level for every 20 anions, and up to as many empty ones that are spread over fewer than ten atoms. The optical permittivity is from r²SCAN in VASP.", "check_against_measurements": {"summary": "This method failed its check, against internal photoemission from one group on 12 channels and photoemission from seven groups on silicon. Between channels, a change in the insulator's conduction edge over the channel's valence edge was 0.68 eV off (root mean square), where 0.5 was allowed and predicting no change gives 0.70. A change of insulator was 0.69 eV off for electrons, against 0.64, and 0.87 for holes, against 0.92. Without silica, both were about twice as far off as predicting no change. Against internal photoemission, the conduction edges of insulators other than silica lay 0.5 eV too low on silicon, on average, and 0.5 eV too high on germanium. Barriers for holes were 0.7 eV too high on average, and Al₂O₃'s and HfO₂'s on silicon 0.9 to 2.3 eV too high. Nine of the alloy channels weren't compared, SiGe among them. The channel's gap, which the barrier for electrons subtracts, is unchecked, as are the density, the permittivity and the bonds.", "properties": {}}, "caveats": ["By our own rule, a cell is partly crystallised if its cations' strongest Bragg peak is over half a perfect crystal's. Glassy ones have 0.15 to 0.4 of it, and some lie between.", "The hybrid's gaps of these glasses can miss those of real films by about 2 eV either way. Silica's is 9.9 eV against a measured 8.9 (Afanas'ev and Stesmans, 2000)."], "quench_ps": 14.4, "partly_crystallised": false, "density_g_cm3": 7.622, "optical_permittivity_zz": 3.867, "gap_ev": {"r2scan": 3.676, "hse06": 4.726, "dielectric_dependent_pbe0": 5.56, "dielectric_dependent_pbe0_with_vibrations": 5.334}, "cations": {"Hf": {"anions_around": 6.292, "median_bond_angstrom": 2.112}, "Sn": {"anions_around": 5.5, "median_bond_angstrom": 2.042}}, "largest_force_left_ev_angstrom": 0.029, "structure_from_learned_potential": {"lattice_angstrom": [[11.269, 0.0, 0.0], [0.0, 11.269, 0.0], [0.0, 0.0, 11.269]], "sites_fractional": [["O", 0.8703, 0.127, 0.6304], ["O", 0.2139, 0.8147, 0.7325], ["O", 0.6009, 0.4647, 0.7588], ["O", 0.275, 0.2897, 0.3624], ["Sn", 0.5489, 0.9229, 0.5338], ["O", 0.0558, 0.9914, 0.2651], ["O", 0.5914, 0.9643, 0.0019], ["O", 0.3663, 0.7118, 0.5492], ["O", 0.7191, 0.9717, 0.5706], ["Sn", 0.7944, 0.7154, 0.5168], ["Hf", 0.5309, 0.1337, 0.9898], ["Hf", 0.3416, 0.2624, 0.1788], ["O", 0.3357, 0.5568, 0.3486], ["O", 0.9114, 0.4882, 0.0804], ["Hf", 0.5579, 0.4083, 0.9282], ["O", 0.6411, 0.3975, 0.0883], ["O", 0.1404, 0.0666, 0.8382], ["Hf", 0.6429, 0.2803, 0.2256], ["Sn", 0.0068, 0.994, 0.9523], ["O", 0.8893, 0.072, 0.8473], ["O", 0.1221, 0.0708, 0.5021], ["O", 0.1803, 0.6704, 0.9533], ["O", 0.4325, 0.2389, 0.5241], ["O", 0.1014, 0.3239, 0.5834], ["Hf", 0.2989, 0.1345, 0.4742], ["O", 0.8458, 0.3147, 0.4988], ["Hf", 0.7507, 0.5334, 0.1349], ["Hf", 0.7274, 0.4405, 0.4521], ["O", 0.3015, 0.5707, 0.7837], ["O", 0.6262, 0.7738, 0.475], ["O", 0.2668, 0.425, 0.1165], ["O", 0.6327, 0.8982, 0.2148], ["O", 0.464, 0.9041, 0.6864], ["O", 0.6499, 0.2689, 0.4003], ["Sn", 0.0196, 0.921, 0.4233], ["Hf", 0.7756, 0.1965, 0.7844], ["O", 0.5108, 0.1425, 0.1787], ["Hf", 0.0728, 0.69, 0.7992], ["Hf", 0.8436, 0.9496, 0.7083], ["Sn", 0.9098, 0.4755, 0.9092], ["Sn", 0.565, 0.885, 0.8368], ["O", 0.2773, 0.1039, 0.6622], ["Hf", 0.1937, 0.0305, 0.1528], ["O", 0.4303, 0.5275, 0.9875], ["O", 0.9965, 0.9153, 0.6023], ["Sn", 0.7311, 0.8657, 0.0635], ["Hf", 0.9295, 0.1234, 0.2206], ["Hf", 0.2915, 0.796, 0.0275], ["Hf", 0.711, 0.6267, 0.7764], ["O", 0.4592, 0.8049, 0.3218], ["O", 0.7574, 0.4178, 0.2737], ["O", 0.5656, 0.6017, 0.2006], ["O", 0.1639, 0.8179, 0.4039], ["O", 0.4487, 0.2914, 0.0281], ["O", 0.594, 0.0421, 0.4031], ["O", 0.0814, 0.501, 0.8556], ["O", 0.8835, 0.075, 0.4011], ["O", 0.4683, 0.3785, 0.2573], ["O", 0.8908, 0.803, 0.4028], ["O", 0.4081, 0.8008, 0.8945], ["O", 0.6517, 0.2371, 0.9111], ["O", 0.3327, 0.4321, 0.5983], ["Hf", 0.7342, 0.1375, 0.494], ["Hf", 0.9958, 0.2224, 0.4872], ["O", 0.7669, 0.5594, 0.6028], ["Sn", 0.3762, 0.7247, 0.7231], ["O", 0.7447, 0.6108, 0.3747], ["O", 0.263, 0.1631, 0.0555], ["O", 0.8988, 0.6327, 0.8269], ["O", 0.4435, 0.293, 0.8026], ["O", 0.6579, 0.2299, 0.6447], ["O", 0.8801, 0.9523, 0.0769], ["O", 0.414, 0.0626, 0.8846], ["O", 0.0409, 0.1187, 0.0779], ["O", 0.3883, 0.9768, 0.4542], ["O", 0.3139, 0.6891, 0.1631], ["O", 0.7178, 0.5315, 0.9377], ["O", 0.147, 0.9037, 0.0314], ["O", 0.0969, 0.6032, 0.6495], ["O", 0.015, 0.2437, 0.3141], ["Hf", 0.1762, 0.4481, 0.6816], ["Hf", 0.47, 0.9847, 0.2741], ["O", 0.8682, 0.3383, 0.8155], ["O", 0.2192, 0.3406, 0.8387], ["O", 0.7665, 0.1705, 0.1757], ["O", 0.3504, 0.9294, 0.1379], ["Hf", 0.3111, 0.732, 0.3902], ["O", 0.3091, 0.0948, 0.2831], ["Hf", 0.3884, 0.4069, 0.432], ["Hf", 0.148, 0.9731, 0.6872], ["Sn", 0.2929, 0.179, 0.8332], ["Hf", 0.5173, 0.3415, 0.6528], ["O", 0.7003, 0.783, 0.9058], ["O", 0.759, 0.7142, 0.1541], ["O", 0.9985, 0.8679, 0.8186], ["O", 0.6861, 0.0113, 0.7881], ["Hf", 0.249, 0.4954, 0.9422], ["O", 0.7894, 0.778, 0.6831], ["O", 0.5545, 0.4504, 0.5029], ["Sn", 0.4045, 0.5365, 0.1735], ["Hf", 0.6302, 0.736, 0.2941], ["O", 0.5552, 0.7055, 0.746]]}, "structure_after_r2scan": {"lattice_angstrom": [[11.173, 0.005, 0.118], [0.005, 11.237, -0.002], [0.118, -0.002, 11.382]], "sites_fractional": [["O", 0.8699, 0.1271, 0.629], ["O", 0.2152, 0.8146, 0.7325], ["O", 0.6011, 0.4644, 0.7598], ["O", 0.2749, 0.2901, 0.3664], ["Sn", 0.5462, 0.9236, 0.5332], ["O", 0.0552, 0.9906, 0.2659], ["O", 0.5885, 0.9616, 0.0005], ["O", 0.3689, 0.7122, 0.5506], ["O", 0.7157, 0.9735, 0.5721], ["Sn", 0.7923, 0.7165, 0.5146], ["Hf", 0.5274, 0.1321, 0.9902], ["Hf", 0.3396, 0.2635, 0.1825], ["O", 0.3343, 0.5561, 0.3511], ["O", 0.9134, 0.4844, 0.0748], ["Hf", 0.5603, 0.4069, 0.9304], ["O", 0.6431, 0.3959, 0.0879], ["O", 0.1401, 0.0678, 0.8384], ["Hf", 0.6436, 0.279, 0.2253], ["Sn", 0.0057, 0.9958, 0.9522], ["O", 0.8888, 0.0722, 0.8451], ["O", 0.1215, 0.0733, 0.5028], ["O", 0.1801, 0.6695, 0.9552], ["O", 0.4334, 0.2394, 0.5244], ["O", 0.1029, 0.3252, 0.5842], ["Hf", 0.2993, 0.1354, 0.4745], ["O", 0.846, 0.3169, 0.4989], ["Hf", 0.7523, 0.5315, 0.1336], ["Hf", 0.7292, 0.4412, 0.4484], ["O", 0.3029, 0.57, 0.7858], ["O", 0.6249, 0.7755, 0.4728], ["O", 0.2656, 0.4256, 0.1184], ["O", 0.6327, 0.8979, 0.2125], ["O", 0.4637, 0.9045, 0.6876], ["O", 0.6517, 0.2694, 0.3981], ["Sn", 0.0197, 0.9241, 0.425], ["Hf", 0.7754, 0.1974, 0.7819], ["O", 0.5116, 0.1422, 0.1786], ["Hf", 0.0754, 0.6907, 0.8001], ["Hf", 0.8423, 0.9494, 0.7076], ["Sn", 0.9083, 0.4753, 0.9057], ["Sn", 0.5639, 0.8844, 0.8359], ["O", 0.2754, 0.1044, 0.6619], ["Hf", 0.195, 0.0286, 0.1533], ["O", 0.4305, 0.5275, 0.9888], ["O", 0.9973, 0.9147, 0.6026], ["Sn", 0.7286, 0.8629, 0.0592], ["Hf", 0.9315, 0.1269, 0.225], ["Hf", 0.2909, 0.7949, 0.0292], ["Hf", 0.7123, 0.6249, 0.7733], ["O", 0.4585, 0.8033, 0.3221], ["O", 0.7582, 0.4183, 0.271], ["O", 0.5654, 0.6011, 0.2015], ["O", 0.1639, 0.8193, 0.4084], ["O", 0.4493, 0.2912, 0.0295], ["O", 0.5938, 0.0424, 0.4024], ["O", 0.0818, 0.5015, 0.8554], ["O", 0.8838, 0.0769, 0.4024], ["O", 0.4685, 0.3789, 0.2577], ["O", 0.8898, 0.8078, 0.4038], ["O", 0.4073, 0.7998, 0.8941], ["O", 0.6504, 0.2351, 0.9104], ["O", 0.3358, 0.4327, 0.6005], ["Hf", 0.7316, 0.1386, 0.4948], ["Hf", 0.997, 0.2249, 0.4887], ["O", 0.7673, 0.5597, 0.599], ["Sn", 0.3781, 0.724, 0.7231], ["O", 0.7467, 0.6127, 0.3725], ["O", 0.2624, 0.1648, 0.0623], ["O", 0.899, 0.6331, 0.8241], ["O", 0.4422, 0.291, 0.8025], ["O", 0.6567, 0.2311, 0.6448], ["O", 0.8791, 0.9463, 0.0717], ["O", 0.4099, 0.0617, 0.8867], ["O", 0.0395, 0.117, 0.0797], ["O", 0.3864, 0.9755, 0.4555], ["O", 0.3122, 0.6891, 0.1645], ["O", 0.7189, 0.5296, 0.9352], ["O", 0.1484, 0.9051, 0.0297], ["O", 0.1006, 0.6032, 0.6517], ["O", 0.0167, 0.2468, 0.3162], ["Hf", 0.1768, 0.447, 0.6846], ["Hf", 0.4698, 0.9836, 0.2743], ["O", 0.8699, 0.3389, 0.8112], ["O", 0.218, 0.3397, 0.8404], ["O", 0.7694, 0.1701, 0.1749], ["O", 0.352, 0.9278, 0.1385], ["Hf", 0.3109, 0.7306, 0.3947], ["O", 0.3074, 0.0937, 0.2853], ["Hf", 0.3908, 0.4066, 0.433], ["Hf", 0.1464, 0.9718, 0.6882], ["Sn", 0.2925, 0.1779, 0.8289], ["Hf", 0.5156, 0.3447, 0.6539], ["O", 0.6997, 0.7819, 0.9026], ["O", 0.7596, 0.713, 0.1501], ["O", 0.0011, 0.8703, 0.8171], ["O", 0.684, 0.0117, 0.7885], ["Hf", 0.2485, 0.4948, 0.9443], ["O", 0.79, 0.7777, 0.6798], ["O", 0.5563, 0.4511, 0.5025], ["Sn", 0.4025, 0.537, 0.1744], ["Hf", 0.631, 0.736, 0.2928], ["O", 0.557, 0.7061, 0.7443]]}, "run_times": ["r²SCAN and HSE06 on the channel's crystal in our DFT code (8 atoms): 26 s on 16 vCPUs (Intel Xeon).", "melt, quench and vibrations of the glass with PET-MAD, 6 runs (102 atoms): 1,607 to 2,035 s each on 4 vCPUs (AMD EPYC).", "r²SCAN relaxation of the glass in our DFT code, 6 runs (102 atoms): 215 to 489 s each on 16 vCPUs (AMD EPYC, Intel Xeon).", "levels of the glass in our DFT code, once with HSE06 and twice with dielectric-dependent PBE0, 6 runs (102 atoms): 404 to 1,233 s each on 16 vCPUs (AMD EPYC, Intel Xeon).", "melt and quench of the insulator on the channel with PET-MAD, 10 runs (215 atoms): 944 to 1,228 s each on 16 vCPUs (AMD EPYC).", "r²SCAN relaxation of the stack in our DFT code, 10 runs (215 atoms): 162 to 614 s each on 16 vCPUs (AMD EPYC, Intel Xeon)."]}